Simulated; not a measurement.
{"formula": "CuAuTe2Se2", "space_group": "P2/c", "property": "Bader charges", "method": {"name": "r²SCAN, with Bader's analysis of the density", "program": "our DFT code", "known_error": "In our tests on over 100 crystals, our DFT code's and VASP's mean charges of an element differed by 0.01 e in the median, and by about 0.3 e at most, in perchlorates, where our DFT code's match a calculation with all the electrons."}, "notes": ["A Bader charge is not an oxidation state: in a salt it's usually smaller, and in an alloy it also counts how the atoms share the space.", "Our own script averages the atoms' charges, and gives any maximum of the density on a bond between two like atoms of a non-metal or metalloid to those atoms.", "Electrons between the atoms, as in an electride, count as an atom's unless the density has a maximum there.", "The values leave out spin–orbit coupling.", "The remaining notes are on the crystal's structure and ground state.", "r²SCAN puts Cu's and Ag's filled d levels too high, so such a compound's gap is typically 0.6 to 1.1 eV too narrow, and can close."], "structure": {"cell": {"a": 8.359, "b": 4.434, "c": 9.722, "beta": 124.1}, "sites": [["Cu", "2e", 0, -0.0189, 0.25], ["Au", "2b", 0.5, 0.5, 0], ["Te", "4g", 0.1876, 0.4214, 0.6905], ["Se", "4g", 0.2888, 0.1141, 0.521]], "relaxed_in": "r²SCAN", "starting_structure": "a calculated one, made by putting other elements into a structure from the Materials Project or the Crystallography Open Database and relaxing it with the learned potential PET-OMat"}, "values": {"mean_charges_e": {"Cu": 0.33, "Au": -0.03, "Te": 0.17, "Se": -0.32}, "mean_basin_volumes_Å3": {"Cu": 14.7, "Au": 23.4, "Te": 29.6, "Se": 25.9}}, "ground_state": {"method": "r²SCAN", "program": "our DFT code", "energy_above_hull_meV_per_atom": 51, "magnetic_order": "none"}, "run_times": {"this_property": ["Our DFT code, r²SCAN single point with Bader charges (12 atoms, 300 k-points): 30 s on 16 vCPUs (AMD EPYC)."]}}